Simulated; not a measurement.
{"series": "Loss of L from Fe(C6H6)L as a neutral molecule, in the gas", "what_changes": "the ligand L", "about": "These values are gathered from the members' own records, and the series may have further members that aren't given here. A pair of members is compared in the methods that have both. The methods disagree on it if two put it in opposite orders, each by more than any stated margin, and it's otherwise too close to tell if one is within that margin. Signs are counted likewise. A percentage is null where the mean size is within the margin. Agreement between methods doesn't show that they're right.", "quantities": [{"quantity": "the reaction's enthalpy at 298 K, in kJ/mol", "methods_and_checks": ["Single points, in Gaussian bases, on PBE0-D3(BJ) structures, with shared vibrational and spin–orbit terms. CCSD(T) is in a triple-zeta basis, with MP2's correction to quadruple zeta. A member may never have been made. The check that follows covers only the members that are marked as within it. On 25 measured binding enthalpies of neutral ligands (mostly CO on transition metals, and amines and ethers on group 13), ωB97M-V is off by a mean of 13 kJ/mol (12%), and misses the marks that were set beforehand."], "members": [{"member": "Fe(C6H6)(cod) (L = cod, 1,5-cyclooctadiene)", "note": "ωB97M-V's reaction energy is 73 kJ/mol below CCSD(T)'s 284 (both electronic), so the main value is unsure. In ωB97M-V, Fe(C6H6) is a mixture of spins (⟨S²⟩ is 2.18, against 2.00 for a pure triplet), and its energy isn't corrected for that. The DFT code warned of Fe(C6H6) in CCSD(T) (reference not lowest), so that method's value is less sure. Its own record has more doubts.", "ωB97M-V": 201.2, "PBE0-D3(BJ)": 200.2, "r²SCAN-D4": 264.8, "ωB97M(2)": 411.2, "CCSD(T)": 274.2}, {"member": "Fe(C6H6)(chd) (L = chd, 1,3-cyclohexadiene)", "note": "ωB97M-V's reaction energy is 87 kJ/mol below CCSD(T)'s 306 (both electronic), so the main value is unsure. In ωB97M-V, Fe(C6H6) is a mixture of spins (⟨S²⟩ is 2.18, against 2.00 for a pure triplet), and its energy isn't corrected for that. CCSD(T) is unsure for Fe(C6H6)(chd), whose T1 diagnostic is 0.055. The DFT code warned of Fe(C6H6)(chd) in CCSD(T) (failed full ci check), so that method's value is less sure. The DFT code warned of Fe(C6H6) in CCSD(T) (reference not lowest), so that method's value is less sure. Its own record has more doubts.", "ωB97M-V": 207.4, "PBE0-D3(BJ)": 208.8, "r²SCAN-D4": 269.5, "ωB97M(2)": 419.3, "CCSD(T)": 294.4}, {"member": "Fe(C6H6)(C4H6) (L = C4H6, butadiene)", "note": "ωB97M-V's reaction energy is 80 kJ/mol below CCSD(T)'s 300 (both electronic), so the main value is unsure. In ωB97M-V, Fe(C6H6) is a mixture of spins (⟨S²⟩ is 2.18, against 2.00 for a pure triplet), and its energy isn't corrected for that. CCSD(T) is unsure for Fe(C6H6)(C4H6), whose T1 diagnostic is 0.060. The DFT code warned of Fe(C6H6)(C4H6) in CCSD(T) (failed full ci check), so that method's value is less sure. The DFT code warned of Fe(C6H6) in CCSD(T) (reference not lowest), so that method's value is less sure. Its own record has more doubts.", "ωB97M-V": 208.6, "PBE0-D3(BJ)": 208.2, "r²SCAN-D4": 265.8, "ωB97M(2)": 407.0, "CCSD(T)": 288.2}, {"member": "Fe(C6H6)(dmbd) (L = dmbd, 2,3-dimethylbutadiene)", "note": "ωB97M-V's reaction energy is 84 kJ/mol below CCSD(T)'s 307 (both electronic), so the main value is unsure. In ωB97M-V, Fe(C6H6) is a mixture of spins (⟨S²⟩ is 2.18, against 2.00 for a pure triplet), and its energy isn't corrected for that. CCSD(T) is unsure for Fe(C6H6)(dmbd), whose T1 diagnostic is 0.055. The DFT code warned of Fe(C6H6)(dmbd) in CCSD(T) (failed full ci check), so that method's value is less sure. The DFT code warned of Fe(C6H6) in CCSD(T) (reference not lowest), so that method's value is less sure. Its own record has more doubts.", "ωB97M-V": 213.7, "PBE0-D3(BJ)": 213.0, "r²SCAN-D4": 271.2, "ωB97M(2)": 417.3, "CCSD(T)": 297.6}], "agreement": {"margin": 4.0, "all methods": {"on_each_member's_sign": {"agree": 4, "disagree": 0}, "on_each_pair's_order": {"agree": 3, "disagree": 1, "too_close_to_tell": 2}}, "PBE0-D3(BJ) against ωB97M-V": {"on_each_member's_sign": {"agree": 4, "disagree": 0}, "on_each_pair's_order": {"agree": 5, "disagree": 0, "too_close_to_tell": 1}, "mean_difference": -0.175, "mean_absolute_difference_as_percent_of_the_mean_size": 0.4, "mean_absolute_difference_in_changes_between_members_as_percent_of_their_mean_size": 19.4}, "r²SCAN-D4 against ωB97M-V": {"on_each_member's_sign": {"agree": 4, "disagree": 0}, "on_each_pair's_order": {"agree": 3, "disagree": 0, "too_close_to_tell": 3}, "mean_difference": 60.1, "mean_absolute_difference_as_percent_of_the_mean_size": 28.9, "mean_absolute_difference_in_changes_between_members_as_percent_of_their_mean_size": 61.5}, "ωB97M(2) against ωB97M-V": {"on_each_member's_sign": {"agree": 4, "disagree": 0}, "on_each_pair's_order": {"agree": 3, "disagree": 1, "too_close_to_tell": 2}, "mean_difference": 206.0, "mean_absolute_difference_as_percent_of_the_mean_size": 99.2, "mean_absolute_difference_in_changes_between_members_as_percent_of_their_mean_size": 121.2}, "CCSD(T) against ωB97M-V": {"on_each_member's_sign": {"agree": 4, "disagree": 0}, "on_each_pair's_order": {"agree": 4, "disagree": 0, "too_close_to_tell": 2}, "mean_difference": 80.9, "mean_absolute_difference_as_percent_of_the_mean_size": 38.9, "mean_absolute_difference_in_changes_between_members_as_percent_of_their_mean_size": 119.6}}}]}